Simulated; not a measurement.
{"series": "The residual resistivity of amorphous Zr–Al", "what_changes": "the share of Al", "about": "These values are gathered from the members' own records, and the series may have further members that aren't given here. A pair of members is compared in the methods that have both. The methods disagree on it if two put it in opposite orders, each by more than any stated margin, and it's otherwise too close to tell if one is within that margin. Signs are counted likewise. A percentage is null where the mean size is within the margin. Agreement between methods doesn't show that they're right.", "quantities": [{"quantity": "the residual resistivity, in µΩ·cm", "methods_and_checks": ["The Kubo–Greenwood formula on plane-wave DFT in VASP, with our own extrapolation from an added scattering rate η to none, in three glasses of about 140 atoms that a learned potential quenched, with their atoms at rest after relaxations by a learned potential and then PBEsol. The cells' scatter leaves a value unsure by several per cent or more, in all the methods alike, so close members' order is unsure. We haven't tested the size of the glass's cell, or the speed of its quench. This method missed its lab check on glasses. r²SCAN (or PBEsol, for one with moments) was off by a factor of 1.5 on average, where our limit for passing is 1.35, against the measured resistivities of 14 amorphous alloys of transition metals with Si, Al or N. It was too low for 12 of them, and sevenfold too low for the richest in Si. It also put two of Ti with Si in the wrong order, among three pairs that differ only in composition. All were of two elements, only one had N, and none had Cu, Ru, Rh, Ir, B, C, O or two transition metals."], "members": [{"member": "25.0 at.% Al", "r²SCAN": 161.0, "PBEsol": 146.0, "LDA": 143.0}, {"member": "42.9 at.% Al", "r²SCAN": 190.0, "PBEsol": 176.0, "LDA": 174.0}, {"member": "50.0 at.% Al", "r²SCAN": 192.0, "PBEsol": 181.0, "LDA": 179.0}, {"member": "75.0 at.% Al", "r²SCAN": 165.0, "PBEsol": 162.0, "LDA": 161.0}], "agreement": {"margin": 10.0, "all methods": {"on_each_member's_sign": {"agree": 4, "disagree": 0}, "on_each_pair's_order": {"agree": 4, "disagree": 0, "too_close_to_tell": 2}}, "PBEsol against r²SCAN": {"on_each_member's_sign": {"agree": 4, "disagree": 0}, "on_each_pair's_order": {"agree": 4, "disagree": 0, "too_close_to_tell": 2}, "mean_difference": -10.8, "mean_absolute_difference_as_percent_of_the_mean_size": 6.1, "mean_absolute_difference_in_changes_between_members_as_percent_of_their_mean_size": 33.1}, "LDA against r²SCAN": {"on_each_member's_sign": {"agree": 4, "disagree": 0}, "on_each_pair's_order": {"agree": 4, "disagree": 0, "too_close_to_tell": 2}, "mean_difference": -12.8, "mean_absolute_difference_as_percent_of_the_mean_size": 7.2, "mean_absolute_difference_in_changes_between_members_as_percent_of_their_mean_size": 38.1}}}]}